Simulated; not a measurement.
{"formula": "Ag2ZnSiS4", "space_group": "Pc", "property": "Seebeck coefficient against doping and temperature", "of": {"carriers": "holes"}, "method": {"name": "Boltzmann equation at a constant relaxation time, on HSE06's bands with spin–orbit coupling, as our own script fitted them to its levels and r²SCAN's", "program": "The DFT code and BoltzTraP2 26.3.1", "known_error": "In our only tests with gaps over 1 eV in r²SCAN, on three oxides and TiCoSb, whose gaps reach 2.2 eV, it fell short of all 14 measured coefficients, typically by a third."}, "notes": ["BoltzTraP2 interpolated the bands from 182 k-points that symmetry leaves distinct, and misses further points near the edges by about 3 meV.", "Each mass is that of one parabolic band with as many holes and the same conductivity or Seebeck coefficient.", "The values without an axis are for grains of all orientations side by side. In so low a symmetry the axes are the conductivity's principal ones, which are found anew at each doping and temperature.", "While one sign of carrier conducts, the coefficient depends on how the relaxation time changes with energy, and not on its length. The second set of values has scattering in proportion to the density of states, which in doped crystals missed measurements by more, nearly always falling short, and sometimes had the wrong sign.", "Doping only moves the Fermi level in the static crystal's bands, which is crude at 10²¹ per cm³. Phonon drag and polarons are left out, and whether the crystal can be so doped or so heated isn't calculated.", "The remaining notes are on the crystal's structure and ground state.", "r²SCAN puts Cu's and Ag's filled d levels too high, so such a compound's gap is typically 0.6 to 1.1 eV too narrow, and can close."], "structure": {"cell": {"a": 6.427, "b": 6.551, "c": 10.162, "beta": 128.79}, "sites": [["Ag", "2a", 0, 0.1533, 0], ["Ag", "2a", 0.2337, 0.3202, 0.7472], ["Zn", "2a", 0.7421, 0.3143, 0.2419], ["Si", "2a", 0.4978, 0.1838, 0.4949], ["S", "2a", 0.1528, 0.1996, 0.4813], ["S", "2a", 0.4096, 0.3156, 0.2731], ["S", "2a", 0.6123, 0.1267, 0.0072], ["S", "2a", 0.8165, 0.3403, 0.7187]], "relaxed_in": "r²SCAN", "starting_structure": "a calculated one from the Materials Project"}, "values": {"net_doping_per_cm3": [1e+18, 1e+19, 1e+20, 1e+21], "seebeck_coefficient_microvolt_per_K": {"300 K": [502, 309, 155, 88], "600 K": [679, 482, 297, 156], "900 K": [770, 572, 377, 201]}, "seebeck_coefficient_with_scattering_by_density_of_states_microvolt_per_K": {"300 K": [422, 228, 55, -35], "600 K": [548, 351, 161, 13], "900 K": [636, 438, 242, 71]}, "seebeck_coefficient_by_axis_microvolt_per_K": {"best conducting": {"300 K": [505, 311, 156, 77], "600 K": [672, 475, 289, 144], "900 K": [758, 560, 365, 188]}, "second": {"300 K": [491, 297, 140, 102], "600 K": [672, 475, 298, 171], "900 K": [782, 584, 390, 209]}, "third": {"300 K": [516, 324, 172, 88], "600 K": [698, 501, 307, 154], "900 K": [771, 573, 379, 208]}}, "conductivity_over_relaxation_time_1e18_per_ohm_m_s": {"300 K": [0.026, 0.26, 2.2, 12], "600 K": [0.014, 0.14, 1.3, 9.3], "900 K": [0.0092, 0.092, 0.89, 7.5]}, "conductivity_over_relaxation_time_by_axis_1e18_per_ohm_m_s": {"best conducting": {"300 K": [0.033, 0.32, 2.8, 14], "600 K": [0.017, 0.17, 1.6, 11], "900 K": [0.011, 0.11, 1.0, 8.5]}, "second": {"300 K": [0.027, 0.27, 2.1, 12], "600 K": [0.013, 0.13, 1.2, 9.4], "900 K": [0.0089, 0.088, 0.87, 7.6]}, "third": {"300 K": [0.019, 0.18, 1.7, 9.4], "600 K": [0.012, 0.12, 1.1, 7.7], "900 K": [0.0079, 0.079, 0.77, 6.3]}}, "fermi_level_below_the_valence_band_top_eV": {"300 K": [-0.08, -0.02, 0.06, 0.16], "600 K": [-0.26, -0.14, -0.02, 0.12], "900 K": [-0.48, -0.3, -0.12, 0.07]}, "conductivity_mass_in_electron_masses": {"300 K": [1.1, 1.1, 1.3, 2.4], "600 K": [2.0, 2.0, 2.1, 3.0], "900 K": [3.1, 3.1, 3.2, 3.8]}, "seebeck_mass_in_electron_masses": {"300 K": [1.1, 1.1, 1.4, 3.1], "600 K": [2.1, 2.1, 2.3, 3.2], "900 K": [2.8, 2.8, 2.9, 3.2]}, "highest_power_factor_over_relaxation_time_1e10_W_per_m_K2_s": {"300 K": 9.2, "600 K": 23, "900 K": 30}, "doping_at_that_power_factor_per_cm3": {"300 K": 1e+21, "600 K": 1e+21, "900 K": 1e+21}, "seebeck_coefficient_at_that_power_factor_microvolt_per_K": {"300 K": 88, "600 K": 156, "900 K": 201}, "with_a_coefficient_of_at_least_100_microvolt_per_K": {"highest_power_factor_over_relaxation_time_1e10_W_per_m_K2_s": {"300 K": 8.7}, "doping_at_that_power_factor_per_cm3": {"300 K": 6e+20}, "seebeck_coefficient_at_that_power_factor_microvolt_per_K": {"300 K": 100}}, "gap_of_these_bands_eV": 2.95}, "ground_state": {"method": "r²SCAN", "program": "dft", "energy_above_hull_meV_per_atom": 0, "magnetic_order": "none"}, "notes_on_the_results": {"notes": ["The bands are r²SCAN's, corrected by a fit to HSE06's own levels at 36 k-points. Near the edges the fit misses a point that is left out of it by about 2 meV, on average.", "The bands have a gap of 2.95 eV, against a gap of 2.24 eV in r²SCAN with spin–orbit coupling.", "Within 0.3 eV of their top, the valence bands have maxima at the zone-boundary point k = (0, 0.5, 0) (one valley), at Γ (one valley, 0.10 eV lower), at Γ (one valley, 0.15 eV lower), at a point near k = (0.02, 0.27, 0.48) (2 valleys, 0.20 eV lower) and further off at other points. Here k is in the reciprocal axes of the conventional cell. Valleys with a barrier of under 15 meV between them count as one.", "The highest power factor is sought among the dopings of 10¹⁷ to 10²¹ per cm³ that give the coefficient the carriers' own sign, and leave the Fermi level within 0.5 eV of the gap. At 300, 600 and 900 K it is still rising at one of those limits. At 300 K its coefficient is under 100 μV/K in size, so the carriers' own conduction of heat would leave a poor thermoelectric."]}, "run_times": {"this_property": ["r²SCAN+SOC single point with band energies, 7 runs (16 atoms, 36 k-points): from 40 s (bands at 6 k-points) to 2.1 min (bands at 66 k-points) on 16 vCPUs (AMD EPYC), summing to 9.6 min.", "Gaussian-process model of a hybrid's correction to the bands, 3 runs: 1 to 2 s each on 4 vCPUs (AMD EPYC), summing to 5 s.", "HSE06+SOC single point with band energies, 2 runs (16 atoms, 12 k-points, light settings): 7.2 min (bands at 12 k-points) and 25 min (bands at 18 k-points) on 32 vCPUs (AMD EPYC).", "BoltzTraP2, band interpolation and Boltzmann transport (16 atoms, 20 bands, 182 irreducible k-points): 5 s on 4 vCPUs (AMD EPYC).", "BoltzTraP2, band interpolation and search for valleys (16 atoms, 20 bands, 182 irreducible k-points): 3 s on 4 vCPUs (AMD EPYC).", "Together these used 20 vCPU-hours."]}}